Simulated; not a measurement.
{"formula": "Cu2CdGeSe4", "space_group": "I-42m", "property": "effective masses", "method": {"name": "r²SCAN without spin–orbit coupling or phonons, as the bare bands' conductivity masses, averaged over each edge's carriers at 300 K", "program": "The DFT code and BoltzTraP2 26.3.1"}, "notes": ["A carrier's mass is the harmonic mean over directions.", "The distance to the next band is the least at one k-point, among the states within 0.1 eV of the edge.", "A density-of-states mass gives the effective density of states at 300 K, and can lie under the conductivity mass where a band isn't parabolic.", "Spin–orbit coupling splits a degenerate valence top, and can make the holes' density-of-states mass lighter.", "The remaining notes are on the crystal's structure and ground state.", "r²SCAN puts Cu's and Ag's filled d levels too high, so such a compound's gap is typically 0.6 to 1.1 eV too narrow, and can close."], "caution": "Some of these results are doubtful; see the notes after them.", "values": {"electron_mass_mₑ": 0.051, "electron_masses_by_direction_mₑ": {"in the ab plane": 0.055, "along c": 0.044}, "electron_density_of_states_mass_mₑ": 0.04, "effective_density_of_conduction_states_at_300_K_per_cm3": 2e+17, "conduction_bottom_at": "Γ", "distance_to_the_next_conduction_band_eV": 1.79, "hole_mass_mₑ": 0.74, "hole_masses_by_direction_mₑ": {"in the ab plane": 0.74, "along c": 0.74}, "hole_density_of_states_mass_mₑ": 2.0, "effective_density_of_valence_states_at_300_K_per_cm3": 7.1e+19, "valence_top_at": "Γ", "distance_to_the_next_valence_band_eV": 0.0}, "structure": {"cell": {"a": 5.774, "c": 11.083}, "sites": [["Cu", "4d", 0, 0.5, 0.25], ["Cd", "2a", 0, 0, 0], ["Ge", "2b", 0, 0, 0.5], ["Se", "8i", 0.2306, 0.2306, 0.3647]], "relaxed_in": "r²SCAN", "starting_structure": "a calculated one from the Materials Project"}, "ground_state": {"method": "r²SCAN", "program": "dft", "energy_above_hull_meV_per_atom": 3, "magnetic_order": "none"}, "notes_on_the_results": {"notes": ["Three bands meet at the valence top.", "The gap of these bands, 0.16 eV, is well under HSE06's with spin–orbit coupling, 0.78, so a light band's mass is probably too light.", "The remaining notes are on the crystal's structure and ground state.", "Learned potentials relaxed some other structures of this formula and put them higher, and DFT didn't calculate them, so one may still be lower."], "on_the_method": {"known_error": "These bands' gap is far from HSE06's, which our tests don't cover, and a light band's mass can then be off by a factor of two or more."}}, "run_times": {"this_property": ["r²SCAN single point with band energies, 2 runs (8 atoms, 147 k-points): 13 s (bands at 1 k-point) and 23 s (bands at 38 k-points) on 4 vCPUs (AMD EPYC).", "r²SCAN single point with band energies, 5 runs (8 atoms, 147 k-points): from 18 s (bands at 151 k-points) to 30 s (bands at 257 k-points) on 16 vCPUs, summing to 2.0 min.", "BoltzTraP2, band interpolation and Boltzmann transport (8 atoms, 4 bands, 672 irreducible k-points): 16 s on 4 vCPUs (AMD EPYC).", "Together these used 35 vCPU-minutes."]}}